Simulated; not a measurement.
{"formula": "Ti2FePtSb2", "space_group": "I-42d", "property": "point defect", "of": {"defect": "Pt vacancy"}, "method": {"name": "HSE06 supercell at one k-point, with the atoms held where r²SCAN left them after a search in PBEsol, and corrected for its size", "program": "VASP 6.6.1, with our DFT code for the band gap and the permittivities, and pydefect 0.10.1 for the correction"}, "notes": ["Charges from +2 to −4 were calculated, in a supercell of 60 atoms whose images lie 11.3 Å apart. There, at one mean-value k-point, away from Γ, VASP relaxed 16 defect structures with PBEsol, and then, with r²SCAN, the best at each charge that the defect held. A relaxation stops, often at its first step in the second functional, once it is predicted to gain under 4 meV more in the first or 8 meV in the second, and that gain is counted. One that runs out of steps may have up to 50 meV left. The size correction (after Kumagai and Oba) uses a static permittivity of 32 to 34 by axis.", "Each charge's spin was chosen at a k-point that splits degenerate levels, and in PBEsol unless another came close there, so a higher one may be the true one.", "HSE06 may make the gap of a non-magnetic compound of Fe far too wide, as it does pyrite's by over 1 eV, so levels may lie nearer one edge or both than is given."], "caution": "Some of these results are doubtful; see the notes after them.", "values": {"host_band_gap_eV": 1.59}, "structure": {"cell": {"a": 6.056, "c": 11.966}, "sites": [["Ti", "8d", 0.2374, 0.25, 0.125], ["Fe", "4a", 0, 0, 0], ["Pt", "4b", 0, 0, 0.5], ["Sb", "8d", 0.769, 0.25, 0.125]], "relaxed_in": "r²SCAN", "starting_structure": "a calculated one from the Open Quantum Materials Database"}, "ground_state": {"method": "r²SCAN", "program": "our DFT code", "energy_above_hull_meV_per_atom": 0, "magnetic_order": "none"}, "notes_on_the_results": {"notes": ["VASP then ran HSE06 on five of the defect's structures and on the perfect cell, with the atoms held. Those are the states that were stable in r²SCAN or might become so, and the hybrid hasn't tested any other charge. The valence-band top is the perfect cell's highest level, moved by r²SCAN's step from its k-point to the true top, and the gap of 1.6 eV is HSE06's by our DFT code. These values leave out spin–orbit coupling, which narrows the ground state's gap by 0.05 eV.", "A charge of −3 isn't counted, since its last carriers are probably the band's own, which only so small a cell holds near the defect.", "As the Fermi level rises through the gap, the defect's charge seems to go from 0 to −1, then −2, then −3. (0/−1) isn't settled: at a charge of 0, a further hole may well be held like the one before it, but this method can't show by how much. (−1/−2) isn't settled, and came out 0.51 eV above the valence-band top and 1.09 eV below the conduction-band bottom. (−2/−3) isn't settled, and came out 1.08 eV above the valence-band top and 0.52 eV below the conduction-band bottom. It isn't known whether the defect can turn positive.", "Counting from the valence-band top, the study from r²SCAN's energies, in the same gap, has (0/−2) at 1.23 eV.", "At a charge of −1, with one unpaired electron, its 4 nearest Ti (at first 2.66 Å away) move about 0.15 Å inwards, and its 4 nearest Sb (at first 2.68 Å away) move about 0.1 Å inwards. At a charge of −2, with two unpaired electrons, its 4 nearest Ti (at first 2.66 Å away) move about 0.15 Å inwards, and its 4 nearest Sb (at first 2.68 Å away) move about 0.1 Å inwards. At a charge of −3, with one unpaired electron, its 4 nearest Ti (at first 2.66 Å away) move about 0.2 Å inwards, and its 4 nearest Sb (at first 2.68 Å away) move about 0.15 Å inwards.", "At a charge of −2, HSE06 leaves a force of 0.8 eV/Å, net of any in the perfect cell, on an atom, so that state might gain up to some tenths of an eV by relaxing. At a charge of −3 a carrier has a wide orbital, which in so small a cell gains up to 0.12 eV too much by exchange with itself, so it may be bound that much less.", "At a charge of −1, −2 and −3 the host's own atoms have taken moments in the hybrid, which the runs without spin lack. That can make it far too stable, so these levels and energies can't be trusted. This method has missed carriers that trap themselves on low-spin Co in its oxides, so it may miss one on Fe and Pt here, and a level near a band edge may in truth be deeper.", "These further numbers aren't settled. By HSE06's own states, at 0, −1, −2, −3 and −4, (0/−1) lies 2.74 eV inside the valence band. A level so far inside a band says little of the defect, since one of its two states is then far from the lowest at its charge.", "The remaining notes are on the crystal's structure and ground state.", "Without spin–orbit coupling, a narrow gap in r²SCAN of a compound of Sb, Te, Hg or Tl can be too wide as well as too narrow."], "on_the_method": {"known_error": "This sort of defect wasn't checked systematically, but donors' levels deeper than 0.1 eV were 0.3 eV from measured ones on average, and anion vacancies' 0.5 eV."}}, "run_times": {"this_property": ["Our DFT code, r²SCAN single point (12 atoms, 75 k-points): 9 s on 4 vCPUs (AMD EPYC).", "Our DFT code, HSE06 single point with band energies (12 atoms, 75 k-points, bands at 4 k-points): 1.8 min on 16 vCPUs (AMD EPYC).", "Our DFT code, r²SCAN single point with band energies (12 atoms, 5×5×5 k-mesh, bands at 4 k-points): 9 s on 4 vCPUs (AMD EPYC).", "Our DFT code, r²SCAN DFPT Γ-point phonons, permittivity and Born charges with their ground state (12 atoms, 5×5×5 k-mesh, further k-points of its own for the field's response): 55 s on 16 vCPUs (AMD EPYC).", "pydefect, finite-size charge corrections, 23 runs: 2 to 3 s each on 4 vCPUs (AMD EPYC), summing to 51 s.", "Its runs, timed or not, include those on the perfect crystal, and the semilocal search for the defect's structures."]}}